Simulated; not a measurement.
{"formula": "CaZn2Al2", "space_group": "I4/mmm", "property": "shifts of the vibrations at Γ with pressure", "method": {"name": "harmonic modes at Γ, from force constants by perturbation theory in r²SCAN, in cells with 2% less and more volume, with the shape and atoms relaxed", "program": "The DFT code, with our own scripts for the modes and their slopes", "known_error": "In our only test on a metal, Sb, the slope was nearly twice the measured one, while in 14 insulators without moments, half of 62 measured slopes, all under 10 cm⁻¹ per GPa, were met within 0.4."}, "notes": ["A Grüneisen parameter is −d ln ν/d ln V, and a slope is that times the frequency over the bulk modulus, both at zero pressure and 0 K.", "In our tests, two codes' Grüneisen parameters differed by up to 0.15 for lines above 170 cm⁻¹, and mostly by up to 0.4 for those from 90 to 150, and none under 90 was compared. For a line near 90 cm⁻¹ that pressure softens fast, they were −5.9 and −4.4.", "In our tests on 20 non-magnetic metals in r²SCAN, 1.5 times the k-points along each axis changed the highest line's Grüneisen parameter by 3% or less in 18, and by 10 and 14% in the other two.", "The k-points can move a metal's low modes far: in our tests a denser mesh raised one by half in one metal, and made a large imaginary one real in another."], "caution": "Some of these results are doubtful; see the notes after them.", "structure": {"cell": {"a": 4.11, "c": 11.241}, "sites": [["Ca", "2a", 0, 0, 0], ["Zn", "4e", 0, 0, 0.3908], ["Al", "4d", 0, 0.5, 0.25]], "relaxed_in": "r²SCAN", "starting_structure": "a calculated one from the Materials Project"}, "values": {"highest_mode_slope_cm-1_per_GPa": 8.0, "highest_mode_gruneisen_parameter": 1.98, "least_gruneisen_parameter_of_modes_from_50_cm-1": 1.3, "modes": [{"frequency_cm-1": 124, "symmetry": "Eg", "allowed_in": "Raman", "gruneisen_parameter": 1.3, "slope_cm-1_per_GPa": 2.4, "kinetic_energy_and_motion": "Zn 92%"}, {"frequency_cm-1": 155, "symmetry": "A2u", "allowed_in": "infrared", "gruneisen_parameter": 1.7, "slope_cm-1_per_GPa": 3.8, "kinetic_energy_and_motion": "Ca 77%, Zn 23%"}, {"frequency_cm-1": 176, "symmetry": "Eu", "allowed_in": "infrared", "gruneisen_parameter": 1.87, "slope_cm-1_per_GPa": 4.8, "kinetic_energy_and_motion": "Ca 82%"}, {"frequency_cm-1": 218, "symmetry": "A1g", "allowed_in": "Raman", "gruneisen_parameter": 1.86, "slope_cm-1_per_GPa": 5.9, "kinetic_energy_and_motion": "Zn 100%"}, {"frequency_cm-1": 222, "symmetry": "Eu", "allowed_in": "infrared", "gruneisen_parameter": 1.46, "slope_cm-1_per_GPa": 4.7, "kinetic_energy_and_motion": "Al 69%, Zn 31%"}, {"frequency_cm-1": 230, "symmetry": "B1g", "allowed_in": "Raman", "gruneisen_parameter": 1.48, "slope_cm-1_per_GPa": 5.0, "kinetic_energy_and_motion": "Al 100%"}, {"frequency_cm-1": 244, "symmetry": "A2u", "allowed_in": "infrared", "gruneisen_parameter": 1.64, "slope_cm-1_per_GPa": 5.8, "kinetic_energy_and_motion": "Al 76%, Zn 19%"}, {"frequency_cm-1": 278, "symmetry": "Eg", "allowed_in": "Raman", "gruneisen_parameter": 1.98, "slope_cm-1_per_GPa": 8.0, "kinetic_energy_and_motion": "Al 92%"}], "bulk_modulus_GPa": 69, "percent_change_of_axes_for_1_percent_of_volume": {"a": 0.36, "c": 0.27}}, "ground_state": {"method": "r²SCAN", "program": "dft", "energy_above_hull_meV_per_atom": 0, "magnetic_order": "none"}, "notes_on_the_results": {"notes": ["If it's really a metal, free electrons largely hide the infrared lines.", "A separate calculation of its harmonic spectrum, by frozen waves, found no imaginary mode at its own wavevectors."]}, "run_times": {"this_property": ["r²SCAN relaxation in a fixed cell, 7 runs (5 atoms, 864 k-points): from 10 s (1 step) to 16 s (3 steps) on 4 vCPUs (AMD EPYC), summing to 89 s.", "r²SCAN DFPT Γ-point phonons with their ground state, 3 runs (5 atoms, 864 k-points): 71 to 78 s each on 16 vCPUs (AMD EPYC), summing to 3.7 min.", "Together these used 65 vCPU-minutes."]}}